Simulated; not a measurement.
{"formula": "K2ZnPH", "space_group": "P2_1/m", "property": "Bader charges", "method": {"name": "r²SCAN, with Bader's analysis of the density", "program": "our DFT code", "known_error": "In our tests on over 100 crystals, our DFT code's and VASP's mean charges of an element differed by 0.01 e in the median, and by about 0.3 e at most, in perchlorates, where our DFT code's match a calculation with all the electrons."}, "notes": ["A Bader charge is not an oxidation state: in a salt it's usually smaller, and in an alloy it also counts how the atoms share the space.", "Our own script averages the atoms' charges, and gives any maximum of the density on a bond between two like atoms of a non-metal or metalloid to those atoms.", "The remaining notes are on the crystal's structure and ground state.", "The gap in r²SCAN is typically 20 to 30% too narrow, by our tests."], "structure": {"cell": {"a": 6.825, "b": 4.04, "c": 9.349, "beta": 109.65}, "sites": [["K", "2e", 0.1848, 0.25, 0.4056], ["K", "2e", 0.2253, 0.25, 0.9531], ["Zn", "2e", 0.5353, 0.25, 0.7519], ["P", "2e", 0.6401, 0.25, 0.2865], ["H", "2e", 0.7996, 0.25, 0.8248]], "relaxed_in": "r²SCAN", "starting_structure": "a calculated one from the Alexandria database"}, "values": {"mean_charges_e": {"K": 0.77, "Zn": 0.43, "P": -1.39, "H": -0.59}, "mean_basin_volumes_Å3": {"K": 23.3, "Zn": 18.7, "P": 40.7, "H": 15.3}}, "ground_state": {"method": "r²SCAN", "program": "our DFT code", "energy_above_hull_meV_per_atom": 28, "magnetic_order": "none"}, "run_times": {"this_property": ["Our DFT code, r²SCAN single point with Bader charges (10 atoms, 160 k-points): 16 s on 4 vCPUs (Intel Xeon)."]}}